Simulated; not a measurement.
{"formula": "NaBF4", "space_group": "Cmcm", "property": "relaxed structure and ground state", "method": {"name": "vdW-DF3-opt2", "program": "VASP 6.6.1", "in_general": "The crystal is relaxed with density functional theory in VASP, a plane-wave PAW code, using vdW-DF3-opt2, a nonlocal van der Waals functional, with spin. DFT starts from a learned potential's guess (PET-MAD or PET-OMat) where that lies near the starting structure, and from the starting structure too where the guess goes far. A few collinear magnetic orders are tried wherever a moment survives, and the relaxation keeps the starting symmetry unless such an order lowers it. All this is at 0 K, for perfectly ordered crystals, without zero-point energy, spin–orbit coupling or a Hubbard U. VASP gives the energies, forces and stresses, and our own optimiser moves the atoms and the cell, with the stress corrected for the finite cutoff."}, "values": {"volume_Å3_per_atom": 11.78, "density_g_per_cm3": 2.58, "formation_energy_eV_per_atom": -3.053, "band_gap_eV": 7.94, "least_direct_gap_eV": 8.21, "magnetic_order": "none"}, "structure": {"cell": {"a": 6.789, "b": 6.126, "c": 6.797}, "sites": [["Na", "4c", 0, 0.1489, 0.25], ["B", "4c", 0, 0.6514, 0.25], ["F", "8f", 0, 0.213, 0.5819], ["F", "8g", 0.1687, 0.5171, 0.25]], "relaxed_in": "vdW-DF3-opt2", "starting_structure": "a measured one from the Crystallography Open Database", "before_relaxation": {"space_group": "Cmcm", "cell": {"a": 6.837, "b": 6.262, "c": 6.792}, "sites": [["Na", "4c", 0, 0.1552, 0.25], ["B", "4c", 0, 0.6608, 0.25], ["F", "8f", 0, 0.208, 0.5846], ["F", "8g", 0.1644, 0.5312, 0.25]]}}, "measured": ["Measured at an unlisted temperature: a = 6.837 Å, b = 6.262 Å and c = 6.792 Å (Brunton, Acta Crystallographica B, 1968; COD 9007507). The relaxed volume is 2.8% smaller. In the measured cell, the relaxed fractional coordinates put every atom within 0.10 Å of its measured place."], "notes_on_the_results": {"notes": ["Relaxed NaBF₄: space group Cmcm, 12 atoms in the primitive cell, 11.78 Å³ per atom, 2.58 g/cm³", "Neighbours: Na has 8 F at 2.29 to 2.53 Å. B has 4 F at 1.41 Å. F1 has 1 B at 1.41 Å and 2 Na at 2.29 and 2.49 Å. F2 has 1 B at 1.41 Å and 2 Na at 2.39 and 2.53 Å. The shortest Na–Na distance is 3.86 Å.", "Formation energy: −3.053 eV per atom, from bcc Na (space group Im-3m), α-rhombohedral B (space group R-3m) and F₂ molecules.", "Magnetism: no moments survive from a start with parallel spins.", "Band gap (vdW-DF3-opt2): 7.94 eV, indirect, from the zone-boundary point k = (1, 0, 0) to Γ. The least direct gap is 8.21 eV, at Γ. Here k is in the reciprocal axes of the conventional cell."]}, "run_times": {"this_calculation": ["VASP, vdW-DF3-opt2 single point, 2 runs (12 atoms): 43 s (32 k-points, spin-polarised, light settings) and 50 s (144 k-points) on 16 vCPUs (AMD EPYC).", "The learned potential PET-OMat, finite-difference Hessian to precondition DFT's relaxation (12 atoms): 9 s on 4 vCPUs (AMD EPYC).", "VASP, vdW-DF3-opt2 relaxation (12 atoms, 32 k-points, 3 steps): 75 s on 16 vCPUs (AMD EPYC).", "VASP, vdW-DF3-opt2 single point with band energies (12 atoms, 72 k-points, bands at 116 k-points): 53 s on 16 vCPUs (AMD EPYC).", "Together these used 60 vCPU-minutes."]}}